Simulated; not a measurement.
{"formula": "IrSbS", "space_group": "P2_13", "property": "lattice thermal conductivity", "of": {"temperature_K": 600}, "method": {"name": "the phonons' Boltzmann equation with three-phonon, four-phonon and isotope scattering, and wave-like tunnelling between branches, on forces from r²SCAN", "program": "The DFT code, phono3py 4.13 and FourPhonon 1.3, with our own scripts for the force constants", "known_error": "In our test of r²SCAN near 300 K on 44 crystals that are bonded in three dimensions, it lay typically 13% above single crystals' measured values and 50% above polycrystals', and one in ten was off by a factor of 2."}, "notes": ["The crystal is taken as perfectly ordered, and any mixing of its elements on one kind of site, as in a solid solution, would usually lower the conductivity, and greatly if their masses differ widely.", "The conductivity is a mean over directions, for the perfect lattice as it is at 0 K, whether or not that survives to this temperature.", "The force constants were fitted to the forces in 90 randomly displaced supercells, with Born charges found by perturbation theory with r²SCAN.", "The strongest bonds set the cubic forces' share, which says little of a loosely held atom.", "The carriers' medians are weighted by the heat that each mode carries, and that of the free path needn't be the product of the other two. These medians follow whichever modes still carry the heat, so more scattering can raise them.", "Branches are counted from the lowest at each wavevector.", "The phonons' mesh has 729 wavevectors, and a listed mode's share of the heat is that of all its equivalent wavevectors together. The modes nearest Γ also stand for the longer waves that the mesh misses, so their shares, and those of the lowest frequencies, depend on the mesh.", "Tunnelling between branches is in the conductivity, and is left out of the shares of the heat and of the medians.", "The grains' walls are taken to scatter every phonon.", "Wavevectors q are in the reciprocal axes of the conventional cell.", "The values leave out spin–orbit coupling.", "The remaining notes are on the crystal's structure and ground state.", "The gap in r²SCAN is typically 20 to 30% too narrow, by our tests.", "With spin–orbit coupling a gap in r²SCAN is usually too narrow, so it needn't be nearer the real one than the gap without."], "values": {"conductivity_W_per_m_K": 11, "isotopically_pure_conductivity_W_per_m_K": 11, "conductivity_in_100_nm_grains_W_per_m_K": 5.9, "frequency_below_which_heat_is_carried_in_100_nm_grains_cm-1": {"50%": 76, "90%": 123}, "percent_of_heat_by_the_lowest_three_branches_in_100_nm_grains": 73, "lattice_thermal_diffusivity_mm2_per_s": 4.9, "isochoric_heat_capacity_MJ_per_m3_K": 2.16, "heat_carriers": {"median_free_path_nm": 64, "median_speed_km_per_s": 2.7, "median_lifetime_ps": 22, "percent_of_heat_capacity_that_carries_half_the_heat": 1.4}, "frequency_below_which_heat_is_carried_cm-1": {"50%": 65, "90%": 115}, "percent_of_heat_by_frequency_cm-1": {"0 to 20": 4, "20 to 40": 20, "40 to 60": 21, "60 to 80": 23, "80 to 100": 18, "100 to 120": 6, "120 to 140": 5, "over 140": 3}, "percent_of_heat_by_branch": {"1": 31, "2": 25, "3": 27, "4": 5, "5": 3, "6": 1, "7 to 36": 9}, "modes_that_carry_the_most_heat": [{"branch": 3, "at": "q = (1/9, 0, 0)", "equivalent_wavevectors": 6, "frequency_cm-1": 34, "speed_km_per_s": 5.4, "lifetime_ps": 96, "percent_of_heat": 7.3}, {"branch": 3, "at": "q = (1/9, 1/9, 0)", "equivalent_wavevectors": 12, "frequency_cm-1": 44, "speed_km_per_s": 4.8, "lifetime_ps": 47, "percent_of_heat": 5.0}, {"branch": 3, "at": "q = (2/9, 1/9, 1/9)", "equivalent_wavevectors": 24, "frequency_cm-1": 73, "speed_km_per_s": 4.1, "lifetime_ps": 23, "percent_of_heat": 2.6}, {"branch": 3, "at": "q = (1/9, 1/9, 1/9)", "equivalent_wavevectors": 8, "frequency_cm-1": 52, "speed_km_per_s": 4.6, "lifetime_ps": 43, "percent_of_heat": 2.5}, {"branch": 2, "at": "q = (1/9, 1/9, 0)", "equivalent_wavevectors": 12, "frequency_cm-1": 29, "speed_km_per_s": 3.3, "lifetime_ps": 47, "percent_of_heat": 2.4}, {"branch": 2, "at": "q = (1/9, 0, 0)", "equivalent_wavevectors": 6, "frequency_cm-1": 17, "speed_km_per_s": 2.8, "lifetime_ps": 100, "percent_of_heat": 2.1}, {"branch": 1, "at": "q = (1/9, 0, 0)", "equivalent_wavevectors": 6, "frequency_cm-1": 17, "speed_km_per_s": 2.8, "lifetime_ps": 100, "percent_of_heat": 2.1}, {"branch": 1, "at": "q = (2/9, 1/9, 0)", "equivalent_wavevectors": 12, "frequency_cm-1": 38, "speed_km_per_s": 2.8, "lifetime_ps": 64, "percent_of_heat": 1.8}], "heat_capacity_weighted_anharmonic_linewidth_percent_of_frequency": 0.58, "cubic_forces_at_classical_thermal_displacements_percent_of_harmonic": 16, "four_phonon_percent_of_heat_carrying_phonons_scattering": 6, "tunnelling_percent_of_conductivity": 1}, "structure": {"cell": {"a": 6.073}, "sites": [["Ir", "4a", 0.0119, 0.0119, 0.0119], ["Sb", "4a", 0.3779, 0.3779, 0.3779], ["S", "4a", 0.6164, 0.6164, 0.6164]], "relaxed_in": "r²SCAN", "starting_structure": "a calculated one from the Materials Project"}, "ground_state": {"method": "r²SCAN", "program": "dft", "energy_above_hull_meV_per_atom": 0, "magnetic_order": "none"}, "notes_on_the_results": {"notes": ["The conductivity would be 7% higher without four-phonon scattering, and unchanged in the relaxation-time approximation.", "Our own correction for the longest sound waves, which phono3py's mesh samples poorly, gives 10% of the conductivity.", "By the fitted force constants, the lowest optical mode at Γ is 110 cm⁻¹, with 48% of its kinetic energy on Ir and 47% on Sb; and the lowest mode of the waves that double the cell, at X, is 72 cm⁻¹, moving the atoms mostly across the wavevector, with 56% of its kinetic energy on Ir and 37% on Sb.", "A separate calculation of its harmonic spectrum, by frozen waves, found no imaginary mode at its own wavevectors."]}, "run_times": {"this_property": ["Drawing of randomly displaced supercells: 2 s on 4 vCPUs (Intel Xeon).", "r²SCAN single point, 74 runs: from 9 s (60 atoms, 4 k-points) to 37 s (60 atoms, 18 k-points) on 16 vCPUs (AMD EPYC), summing to 20 min.", "r²SCAN single point, 20 runs: from 20 s (36 atoms, 2×2×2 k-mesh) to 31 s (48 atoms, 6 k-points) on 4 vCPUs (AMD EPYC), summing to 8.9 min.", "r²SCAN DFPT permittivity and Born charges with their ground state (12 atoms, 5×5×5 k-mesh, further k-points of its own for the field's response): 15 s on 16 vCPUs (AMD EPYC).", "phono3py and FourPhonon, phonon Boltzmann transport with three-phonon scattering and randomly sampled four-phonon processes, after a fit of force constants to given forces (12 atoms, 729 three-phonon q-points): 1.7 min on 16 vCPUs (AMD EPYC).", "Together these used 6.4 vCPU-hours."]}}